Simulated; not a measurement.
{"formula": "AgCu5F12", "space_group": "P-1", "property": "magnetic ordering temperature, exchange couplings and magnons", "method": {"name": "r²SCAN+U (U = 3 eV on Cu) fit to collinear orders' energies, with a classical Monte Carlo", "program": "The DFT code and UppASD 6.0.2", "known_error": "Our tests had too few crystals with such spins to give its error."}, "notes": ["The couplings are from the energies of collinear orders, with the relaxed crystal held. 24 runs were made, in cells of up to 36 atoms. The k-meshes have 24 to 50 points.", "The Curie–Weiss temperature is much rougher than an ordering temperature, and can have the wrong sign where couplings compete.", "With the same couplings, quantum spins S would have mean-field and Curie–Weiss temperatures (S + 1)/S times as large as these classical ones.", "With a U the couplings and magnons may still be too strong. Classical spins order too low, which can hide that in the temperature.", "An element's sites are numbered as they come in the structure.", "The remaining notes are on the crystal's structure and ground state.", "r²SCAN+U can choose the wrong magnetic order, or give one to a crystal that really has none.", "Where Cu is beyond divalent, the gap and the moments can be false: r²SCAN with a U gave both to LaCuO₃, whose films are paramagnetic metals (Wang et al., arXiv:2504.07369, 2025)."], "caution": "The crystal's structure or ground state is in some doubt; see the notes after the results.", "structure": {"cell": {"a": 4.664, "b": 4.577, "c": 10.198, "alpha": 89.58, "beta": 82.39, "gamma": 89.53}, "sites": [["Ag", "1a", 0, 0, 0], ["Cu", "1h", 0.5, 0.5, 0.5], ["Cu", "2i", 0.0014, 1.0007, 0.6598], ["Cu", "2i", 0.4937, 0.4977, 0.1781], ["F", "2i", 0.2145, 0.8062, 0.5105], ["F", "2i", 0.2183, 0.8066, 0.1925], ["F", "2i", 0.2183, 0.7972, 0.8277], ["F", "2i", 0.2833, 0.3055, 0.3294], ["F", "2i", 0.2871, 0.3043, 0.6501], ["F", "2i", 0.306, 0.3271, 0.9803]], "relaxed_in": "r²SCAN+U (U = 3 eV on Cu)", "starting_structure": "a guess, made by putting other elements into another crystal's structure, and relaxing or resizing it with learned potentials"}, "values": {"neel_temperature_K": null}, "ground_state": {"method": "r²SCAN+U", "program": "dft", "energy_above_hull_meV_per_atom": 9, "magnetic_order": "antiferromagnetic"}, "notes_on_the_results": {"notes": ["Without a U, this fit gave KCuF₃ five times its measured temperature, so with spins on Cu none of the figures below is given as a value.", "They are fitted to E = −Σ J e·e over pairs of unit vectors, so a positive J favours parallel spins. There are 16 couplings, out to 3.9 Å, which take in those of longer bonds. Of the couplings, 2 are too small to tell from none, and taken as none. The fit misses the energies by 0.09 meV per spin, where those energies span 25 meV per spin. The spins are Ag 1.0, Cu1 1.0, Cu2 1.0 and Cu3 1.0 μB, by the orders' net moments. Divalent silver is like divalent copper, for which KCuF₃ came out over four times too warm, and it has hardly been tested here.", "The chief couplings in meV, each with the first atom's number of such neighbours and how their spins lie: Cu1–Cu3 −0.36 (2 at 3.29 Å, opposed); Cu2–Cu3 −5.6 (2 at 3.51 Å, opposed), +0.8 (1 at 3.79 Å, parallel), +0.45 (1 at 3.84 Å, parallel); Cu1–Cu2 −4.4 (4 at 3.51 Å, opposed), −0.5 (2 at 3.77 Å, parallel), +0.8 (2 at 3.81 Å, parallel); Ag–Cu3 −6.4 (2 at 3.59 Å, opposed), −8.0 (2 at 3.61 Å, opposed), −0.6 (2 at 3.85 Å, parallel), +0.9 (2 at 3.88 Å, parallel); Cu3–Cu3 −4.8 (1 at 3.63 Å, opposed).", "All of one atom's couplings add up to: Ag +29.4, Cu1 +18.8, Cu2 +21.5, Cu3 +32.3 meV. In such a sum each counts as positive where it favours this order. In the model, parallel spins lie 25 meV per spin above this order, with the structure held.", "In the model this order is stable against every small turn, so no spiral, canting or other order lies lower.", "In a classical Monte Carlo (UppASD) it orders at 66 K, against 107 K in mean field. The Curie–Weiss temperature is −91 K.", "Magnons, by UppASD's linear spin-wave theory without anisotropy: their band is 67 meV wide, and long waves travel at 18 km/s in the fastest direction and 6.6 in the slowest.", "The remaining notes are on the crystal's structure and ground state.", "The crystal has moments on Ag, which has no U, and in our tests on such compounds the gap in r²SCAN+U was typically a third of HSE06's."]}, "run_times": {"this_property": ["r²SCAN+U single point, 24 runs (spin-polarised): from 11 s (18 atoms, 50 k-points) to 26 s (36 atoms, 24 k-points) on 16 vCPUs (AMD EPYC), summing to 7.2 min.", "UppASD, classical Heisenberg Monte Carlo temperature scan with the model's ground state and spin waves (12 spins and 54 couplings per cell, supercells of some thousands of spins): 15 s on 16 vCPUs (Intel Xeon).", "Together these used 2.0 vCPU-hours."]}}